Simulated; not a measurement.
{"material": "Cu(001) on NiGe(011) (MnP structure)", "family": "metal films on silicides and a germanide", "design": {"metal": "Cu(001)", "substrate": "NiGe(011)"}, "interface": "Cu(001) on NiGe(011) (MnP structure)", "metal_structure": "fcc", "model": "A clean film on a clean face, at 0 K. It is strained to a common cell with at least six of its atoms to a layer, and never to a smaller one or a multiple of that, even where the two lattices match, so it usually meets the face at many different sites. The work of adhesion is the work to part them, or twice the metal's surface energy if that is less. The contact angle follows from it by the Young–Dupré equation.", "method": "r²SCAN+rVV10 with PAW at 450 eV, in the DFT code. The learned potential PET-MAD searched for the face's reconstruction and the film's placing, and DFT relaxed the lowest that it found, with the ceramic's lower half held and the film's outer layers rigid. There is no dipole correction. Each material's crystal and surface energy, and an insulator's band edges, were calculated once beforehand, and aren't among this design's timed runs.", "check_against_measurements": {"summary": "No measurement of wetting was found for these crystals, so the values are unchecked. On insulating oxides and halides, the same method's changes were 0.73 J/m² off, against 0.84 for predicting none.", "properties": {}}, "known_limit": "The work to part is the strained film's, while the metal's surface energy is the unstrained one. The contact angle, the cap on the work of adhesion and any interface energy therefore mix the two, and may be biased where the strain changes the film's area by over 5%, as it does in this cell. The size of that bias wasn't calculated.", "work_of_adhesion_J_per_m2": 2.62, "work_to_part_J_per_m2": 2.62, "work_to_part_before_sides_relax_J_per_m2": 2.98, "work_to_part_by_PET_MAD_J_per_m2": 2.08, "given_back_as_sides_relax_J_per_m2": {"film": 0.24, "ceramic": 0.13}, "contact_angle_degrees": 73, "metal_surface_energy_J_per_m2": 2.02, "ceramic_surface_energy_mean_of_both_faces_J_per_m2": 1.6, "first_layer_above_highest_ceramic_atom_angstrom": 1.68, "first_layer_to_nearest_ceramic_atom": {"Cu–Ge": {"least_angstrom": 2.24, "mean_angstrom": 2.54, "film_atoms": 12, "film_atoms_near_the_least": 9, "near_means_within_angstrom": 0.35}, "Cu–Ni": {"least_angstrom": 2.58, "mean_angstrom": 2.84, "film_atoms": 12, "film_atoms_near_the_least": 9, "near_means_within_angstrom": 0.35}}, "in_the_top_angstrom_of_a_cell_of_the_bare_face": "2 Ge and 2 Ni", "area_angstrom2": 71.3, "film_principal_strains": [-0.0076, -0.0558], "angle_as_laid_between_film_shortest_in_plane_bond_and_face_shortest_repeat_degrees": 43.6, "k_mesh": [4, 3, 1], "crystals": ["NiGe is indexed in Pnma, with a = 5.301 Å, b = 3.433 Å, c = 5.782 Å, as DFT relaxed it. It started from the Crystallography Open Database's entry 9008935, which PET-MAD relaxed first."], "structure_relaxed_by_PET_MAD": {"cell_angstrom": [[0.0, 6.724, 0.0], [-10.602, 0.0, 0.0], [0.0, 0.0, 26.004]], "elements": ["Ge", "Ge", "Ge", "Ge", "Ni", "Ni", "Ni", "Ni", "Ni", "Ni", "Ni", "Ni", "Ge", "Ge", "Ge", "Ge", "Ge", "Ge", "Ge", "Ge", "Ni", "Ni", "Ni", "Ni", "Ni", "Ni", "Ni", "Ni", "Ge", "Ge", "Ge", "Ge", "Ge", "Ge", "Ge", "Ge", "Ni", "Ni", "Ni", "Ni", "Ni", "Ni", "Ni", "Ni", "Ge", "Ge", "Ge", "Ge", "Cu", "Cu", "Cu", "Cu", "Cu", "Cu", "Cu", "Cu", "Cu", "Cu", "Cu", "Cu", "Cu", "Cu", "Cu", "Cu", "Cu", "Cu", "Cu", "Cu", "Cu", "Cu", "Cu", "Cu", "Cu", "Cu", "Cu", "Cu", "Cu", "Cu", "Cu", "Cu", "Cu", "Cu", "Cu", "Cu", "Cu", "Cu", "Cu", "Cu", "Cu", "Cu", "Cu", "Cu", "Cu", "Cu", "Cu", "Cu"], "positions_angstrom": [[-0.943, 6.198, 5.501], [-6.244, 6.198, 5.501], [-1.707, 2.836, 5.5], [-7.008, 2.836, 5.5], [-5.33, 1.479, 6.398], [-0.029, 1.479, 6.398], [-2.621, 4.841, 6.398], [-7.922, 4.841, 6.398], [-0.074, 4.187, 6.594], [-5.375, 4.187, 6.594], [-2.576, 0.824, 6.593], [-7.877, 0.824, 6.593], [-4.301, 6.178, 7.316], [-9.602, 6.178, 7.316], [-3.65, 2.815, 7.316], [-8.951, 2.815, 7.316], [-1.036, 1.02, 8.42], [-6.336, 1.02, 8.42], [-1.615, 4.382, 8.421], [-6.916, 4.382, 8.421], [-5.272, 2.991, 9.187], [-10.573, 2.991, 9.187], [-2.679, 6.353, 9.187], [-7.98, 6.353, 9.187], [-0.037, 5.826, 9.536], [-5.295, 5.814, 9.509], [-2.62, 2.462, 9.528], [-7.95, 2.453, 9.501], [-4.226, 1.043, 10.376], [-9.562, 1.042, 10.366], [-3.688, 4.4, 10.396], [-9.015, 4.408, 10.345], [-1.049, 2.734, 11.406], [-6.325, 2.697, 11.292], [-1.642, 6.103, 11.412], [-6.923, 6.066, 11.289], [-5.311, 4.676, 12.214], [-10.551, 4.731, 12.218], [-2.698, 1.364, 12.316], [-7.958, 1.318, 12.196], [-10.582, 0.704, 12.474], [-5.413, 0.726, 12.42], [-2.658, 4.082, 12.546], [-7.85, 4.08, 12.388], [-4.462, 2.703, 13.217], [-9.58, 2.755, 13.096], [-3.714, 6.1, 13.136], [-8.796, 6.056, 13.184], [-6.464, 2.663, 14.751], [-6.547, 5.949, 14.476], [-8.38, 4.263, 14.929], [-10.088, 2.454, 15.273], [-8.226, 7.693, 14.913], [-10.25, 6.113, 15.04], [-11.59, 4.171, 14.575], [-13.505, 2.768, 15.012], [-11.949, 7.767, 14.625], [-13.274, 5.822, 15.149], [-4.708, 4.452, 14.923], [-4.65, 7.562, 14.937], [-4.76, 2.612, 16.784], [-4.703, 5.979, 16.853], [-6.488, 4.339, 16.729], [-8.188, 2.608, 16.834], [-6.473, 7.612, 16.735], [-8.252, 5.97, 16.782], [-10.031, 4.305, 16.847], [-11.823, 2.612, 16.864], [-10.008, 7.612, 16.965], [-11.77, 5.968, 16.93], [-13.57, 4.265, 16.928], [-13.543, 7.671, 16.807], [-6.484, 2.605, 18.724], [-6.484, 5.967, 18.724], [-8.251, 4.286, 18.724], [-10.018, 2.605, 18.724], [-8.251, 7.648, 18.724], [-10.018, 5.967, 18.724], [-11.785, 4.286, 18.724], [-13.552, 2.605, 18.724], [-11.785, 7.648, 18.724], [-13.552, 5.967, 18.724], [-4.717, 4.286, 18.724], [-4.717, 7.648, 18.724], [-4.717, 2.605, 20.504], [-4.717, 5.967, 20.504], [-6.484, 4.286, 20.504], [-8.251, 2.605, 20.504], [-6.484, 7.648, 20.504], [-8.251, 5.967, 20.504], [-10.018, 4.286, 20.504], [-11.785, 2.605, 20.504], [-10.018, 7.648, 20.504], [-11.785, 5.967, 20.504], [-13.552, 4.286, 20.504], [-13.552, 7.648, 20.504]]}, "structure_relaxed_by_DFT": {"cell_angstrom": [[0.0, 6.724, 0.0], [-10.602, 0.0, 0.0], [0.0, 0.0, 26.004]], "elements": ["Ge", "Ge", "Ge", "Ge", "Ni", "Ni", "Ni", "Ni", "Ni", "Ni", "Ni", "Ni", "Ge", "Ge", "Ge", "Ge", "Ge", "Ge", "Ge", "Ge", "Ni", "Ni", "Ni", "Ni", "Ni", "Ni", "Ni", "Ni", "Ge", "Ge", "Ge", "Ge", "Ge", "Ge", "Ge", "Ge", "Ni", "Ni", "Ni", "Ni", "Ni", "Ni", "Ni", "Ni", "Ge", "Ge", "Ge", "Ge", "Cu", "Cu", "Cu", "Cu", "Cu", "Cu", "Cu", "Cu", "Cu", "Cu", "Cu", "Cu", "Cu", "Cu", "Cu", "Cu", "Cu", "Cu", "Cu", "Cu", "Cu", "Cu", "Cu", "Cu", "Cu", "Cu", "Cu", "Cu", "Cu", "Cu", "Cu", "Cu", "Cu", "Cu", "Cu", "Cu", "Cu", "Cu", "Cu", "Cu", "Cu", "Cu", "Cu", "Cu", "Cu", "Cu", "Cu", "Cu"], "positions_angstrom": [[-0.943, 6.198, 5.501], [-6.244, 6.198, 5.501], [-1.707, 2.836, 5.5], [-7.008, 2.836, 5.5], [-5.33, 1.479, 6.398], [-0.029, 1.479, 6.398], [-2.621, 4.841, 6.398], [-7.922, 4.841, 6.398], [-0.074, 4.187, 6.594], [-5.375, 4.187, 6.594], [-2.576, 0.824, 6.593], [-7.877, 0.824, 6.593], [-4.301, 6.178, 7.316], [-9.602, 6.178, 7.316], [-3.65, 2.815, 7.316], [-8.951, 2.815, 7.316], [-1.036, 1.02, 8.42], [-6.336, 1.02, 8.42], [-1.615, 4.382, 8.421], [-6.916, 4.382, 8.421], [-5.272, 2.991, 9.187], [-10.573, 2.991, 9.187], [-2.679, 6.353, 9.187], [-7.98, 6.353, 9.187], [-0.048, 5.817, 9.534], [-5.289, 5.797, 9.494], [-2.616, 2.451, 9.523], [-7.954, 2.438, 9.498], [-4.224, 1.029, 10.374], [-9.578, 1.032, 10.356], [-3.679, 4.39, 10.388], [-9.025, 4.4, 10.332], [-1.04, 2.701, 11.425], [-6.308, 2.659, 11.281], [-1.645, 6.068, 11.431], [-6.936, 6.028, 11.271], [-5.327, 4.646, 12.191], [-10.55, 4.703, 12.255], [-2.687, 1.327, 12.351], [-7.959, 1.291, 12.15], [-10.571, 0.646, 12.476], [-5.427, 0.68, 12.394], [-2.664, 4.033, 12.535], [-7.862, 4.025, 12.333], [-4.489, 2.671, 13.188], [-9.574, 2.705, 13.082], [-3.738, 6.055, 13.11], [-8.729, 6.024, 13.169], [-6.441, 2.631, 14.736], [-6.557, 5.986, 14.621], [-8.332, 4.229, 14.884], [-10.082, 2.522, 15.258], [-8.259, 7.746, 14.842], [-10.218, 6.065, 14.975], [-11.65, 4.174, 14.584], [-13.516, 2.721, 14.957], [-11.886, 7.762, 14.661], [-13.3, 5.866, 15.111], [-4.704, 4.433, 14.867], [-4.648, 7.563, 14.898], [-4.742, 2.618, 16.738], [-4.714, 5.97, 16.786], [-6.479, 4.32, 16.694], [-8.191, 2.604, 16.797], [-6.474, 7.625, 16.685], [-8.235, 5.98, 16.701], [-10.022, 4.325, 16.807], [-11.824, 2.611, 16.819], [-10.013, 7.604, 16.883], [-11.764, 5.97, 16.857], [-13.55, 4.268, 16.848], [-13.542, 7.667, 16.766], [-6.479, 2.606, 18.655], [-6.479, 5.968, 18.655], [-8.246, 4.287, 18.655], [-10.012, 2.606, 18.655], [-8.246, 7.65, 18.655], [-10.012, 5.968, 18.655], [-11.779, 4.287, 18.655], [-13.546, 2.606, 18.655], [-11.779, 7.65, 18.655], [-13.546, 5.968, 18.655], [-4.712, 4.287, 18.655], [-4.712, 7.65, 18.655], [-4.712, 2.606, 20.435], [-4.712, 5.968, 20.435], [-6.479, 4.287, 20.435], [-8.246, 2.606, 20.435], [-6.479, 7.65, 20.435], [-8.246, 5.968, 20.435], [-10.012, 4.287, 20.435], [-11.779, 2.606, 20.435], [-10.012, 7.65, 20.435], [-11.779, 5.968, 20.435], [-13.546, 4.287, 20.435], [-13.546, 7.65, 20.435]]}, "run_times": ["search of a film's placings with PET-MAD (96 atoms): 60 s on 16 vCPUs (AMD EPYC).", "r²SCAN+rVV10 relaxation of a slab, 5 runs (48 to 96 atoms): 37 to 515 s each on 16 vCPUs (Intel Xeon)."]}